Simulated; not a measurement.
{"formula": "YAs", "space_group": "Fm-3m", "property": "dilute substitutional solute", "of": {"solute": "Mn"}, "method": {"name": "r²SCAN supercell, relaxed in a fixed cell and corrected for its strain", "program": "dft", "known_error": "In pure non-magnetic metals, plain r²SCAN missed 22 measured heats of solution by 0.13 eV on average and up to 0.5, 32 changes of volume by 0.6 Å³ and up to 3.8, with transition metals' the worst, and 18 bindings with a vacancy by 0.07 eV and up to 0.2, and all three heats at saturation were 0.3 to 0.7 eV too high; no compound was checked."}, "notes": ["One atom of Mn took the place of one of Y or As in a supercell of 54 atoms that repeats every 12.4 Å, and the atoms were relaxed in the fixed cell. Each of two unlike sites was calculated."], "structure": {"cell": {"a": 5.825}, "sites": [["Y", "4a", 0, 0, 0], ["As", "4b", 0.5, 0.5, 0.5]], "relaxed_in": "r²SCAN", "starting_structure": "a measured one from the Crystallography Open Database"}, "values": {"replaces": "Y", "heat_of_solution_from_its_element_eV": 0.39, "chemical_potential_of_the_replaced_atom_for_that_heat_from_its_element_eV": -3.63, "heat_of_solution_at_saturation_eV": 1.29, "change_of_volume_Å3_per_solute_atom": -7.1, "solute_moment_μB": 4.4}, "ground_state": {"method": "r²SCAN", "program": "dft", "energy_above_hull_meV_per_atom": 0, "magnetic_order": "none"}, "notes_on_the_results": {"notes": ["Its heat of solution on Y is 0.39 eV, counted from antiferromagnetic δ-Mn (space group Im-3m, lower in r²SCAN than its usual form). That is for the growth of the host that favours the solute most, with a chemical potential, counted from the element at 0 K, of −3.63 eV for Y, in equilibrium with elemental As. The heat would be 1.98 eV on As, in the growth that favours each. So those differences needn't be site preferences. The Mn prefers the site of Y to that of As by 5.22 eV where the host is grown poorest in Y, and the site of As to that of Y by 2.05 eV where it is poorest in As. At saturation the heat on Y is 1.29 eV, with chemical potentials, counted from the elements at 0 K, of −0.89 eV for Mn and −3.63 eV for Y, in equilibrium with solid MnAs from the Materials Project. The higher the heat at saturation, the less dissolves.", "With the Mn on Y, relaxing moves the nearest atoms: 6 As by 0.06 Å inwards. The Mn stays on the site, and as nearest neighbours has 6 As at 2.85 Å. By the cell's stress and the host's bulk modulus, each atom of Mn would shrink the crystal by 7.1 Å³, or 29% of a mean atom's volume. The Mn has a moment of 4.40 μB. A real solute's may fluctuate or be screened, which this calculation can't show, and its size and heat depend on it. The cell has a net moment of 4.60 μB, along the solute's.", "On As the Mn would change the volume by +3.6 Å³, has a moment of 4.50 μB, and has 6 Y at 3.09 Å.", "No site between the atoms was calculated. Each cell was relaxed again after the Mn had been pushed 0.3 Å off its place, so that no symmetry could hold it. That gained no more than 0.02 eV. A lower form may still have been missed. Zero-point motion and the entropy of vibrations are left out."]}, "run_times": {"this_property": ["Choice of a supercell: 3 s on 16 vCPUs (AMD EPYC).", "r²SCAN single point, 3 runs (2 atoms, 15×15×15 k-mesh): 6 s each on 4 vCPUs (AMD EPYC), summing to 18 s.", "r²SCAN single point, 4 runs (54 atoms, spin-polarised): from 15 s (16 k-points) to 96 s (5×5×5 k-mesh) on 16 vCPUs (AMD EPYC), summing to 3.5 min.", "r²SCAN relaxation in a fixed cell, 8 runs (54 atoms, 16 k-points): from 13 s (3 steps) to 4.4 min (spin-polarised, 6 steps) on 16 vCPUs (AMD EPYC), summing to 8.9 min.", "Together these used 3.3 vCPU-hours.", "Its runs, timed or not, include those on the perfect crystal, but not any shared ones behind its elements' energies and its competing phases."]}}